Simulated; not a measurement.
{"property": "core-level binding energies and their shifts (XPS)", "surface": "hydroxylated bixbyite Y₂O₃(111), with 3.1 bridging OH per nm²", "species": "What this step leaves on the surface.", "step": "Surface group's replacement, on hydroxylated bixbyite Y₂O₃(111), with 3.1 bridging OH per nm²: EtSH replaces a surface OH with SEt, releasing H₂O", "equation": "OH* + EtSH → SEt* + H₂O", "notation": "A star marks what is bound to the surface.", "molecules": ["EtSH, ethanethiol", "H₂O, water"], "structure_from": "r²SCAN+rVV10 in our DFT code relaxed it, after a search with a learned potential. In that functional the step's energy is -0.25 eV, where a negative one is downhill. That doesn't show that the step occurs, and the product may have lower forms.", "series": ["Core levels after a step on several surfaces: EtSH replaces a surface OH with SEt, releasing H₂O, changing the surface", "Core levels after a step on hydroxylated bixbyite Y₂O₃(111), with 3.1 bridging OH per nm²: HY replaces a surface OH with Y, releasing H₂O, changing the molecule HY"], "slab": "The slab was cut from the bulk crystal, with 3 trilayers, of which the lowest is held. Water was split on it, at places that were sought with the learned potential PET-MAD and ranked in r²SCAN+rVV10. Its back has the same ending, which is held too. Here its cell has 77 O, 48 Y, 16 H, 2 C and S in all, on 1.94 nm², which makes 0.52 of the added species per nm².", "definition": "A binding energy is the energy that takes one electron out of that atom's core shell, with the other electrons relaxed and the nuclei held, as in the main line of an X-ray photoelectron spectrum (XPS). It counts from the clean face's vacuum level, with the substrate's own lines held where they are on the clean face, as spectra are aligned in practice. A measured spectrum counts from the sample's Fermi level, and so lies several eV lower, so it's the distances between the lines here, the substrate's included, that compare with one. A shift is this line less the other, so that a positive one is a higher binding energy. Its initial-state part is the change in the depth of the shell's Kohn–Sham level without a hole, and its final-state part is the rest, which is negative where the hole is better screened. Satellites, multiplets and vibrations are left out.", "method": "Plane-wave PAW DFT in VASP 6.6.1, in r²SCAN, HSE06 and PBEsol, all on that one structure, with a cutoff of 450 eV, real-space projectors, Gaussian smearing of 0.05 eV, the Γ point, and the Coulomb kernel cut off across the vacuum. The PAW files are O, Y_sv, H, C and S_GW. Each energy is the difference of two self-consistent total energies, with and without the hole (ΔSCF). The hole is spherical and has no spin, and the rest of the core is frozen. The runs have no spin. The electron leaves the slab. Our own classical correction turns the thin slab, with a hole in every cell, into a thick solid with one hole. It treats the hole as a charge in a layered dielectric (after Komsa and Pasquarello, Phys. Rev. Lett. 110, 095505, 2013), whose permittivity is the slab's own answer to a field in r²SCAN. With a hole the bands' fillings are held, with few or no empty bands, so VASP's warnings of too few bands and of their order are expected. The energy is minimised until a step gains under 3 meV, or for at most 16 steps (twice, if those still gain over 30), in PBEsol from the ground state's orbitals, and then in each other functional from the last one's. That aims at the state which grows out of the ground state, though where the hole pulls an empty level down, electrons can drift into it. Charges are Bader's, from critic2, and count the hole's own. They're only a rough guide to a shift, since a hole makes its atom's basin swell, and the border between two atoms of one element moves easily. So a species' gain of Bader electrons overstates what the hole draws from the slab, most of all where its atom is bonded to the surface. A bond here is a distance within about 0.4 Å of the sum of two covalent radii.", "scale": "The calculation gives only differences, so each functional is made to match one measured line of each element, which no shift depends on: S 2p3/2 at 170.2 eV in H2S gas (as given by Jolly, 1980); C 1s at 290.84 eV in CH4 gas (as given by Wang and Chong, 2025); Y 3d5/2 at 155.8 eV from the Fermi level in yttrium (as given by the X-Ray Data Booklet), with HSE06 made to match r²SCAN on YCp3 gas instead; O 1s at 539.9 eV in H2O gas (as given by Ozaki et al., 2016). ", "known_errors": "Our lab check was on OH, water and small molecules on oxides, half of them on TiO₂. r²SCAN missed 14 measured shifts between two lines of one element in one sample by 0.30 eV on average, or 11% of their mean size (HSE06 by 0.31 eV and PBEsol by 0.29 eV), and by 1.1 at most, and had the right sign in 14 of the 14 of 0.2 eV or more. It missed 4 distances between lines of unlike elements by 0.34 eV on average, or 0.16% (HSE06 by 0.26 eV and PBEsol by 0.53 eV), and by 0.5 at most. That met our own marks. It had no case like this one, with such a species on this sort of substrate, so these values' errors may be larger. A transition metal's own line in a compound is less sure: r²SCAN missed 6 measured shifts of Ti, Cr, Fe and Co between gases by 0.45 eV on average, or 18% (HSE06 by 0.30 eV). The scale of Y is set in a metallic crystal, and carries over to other materials less well. On such scales r²SCAN's binding energies of gases were off from measurements by -0.1 to +0.1 eV for Sn, -1.2 to -0.3 eV for Ti, -1.1 to -0.3 eV for Cr, +0.3 to +0.4 eV for Fe and +0.2 to +0.9 eV for Co (at most 0.3%), and no other element was tested. A distance between such a line and another element's has that error too, and shifts between like compounds should be surer. On the molecules by which we chose the PAW files, r²SCAN's shifts differed on average from those of all-electron PySCF, whose whole core relaxes, by 0.29 eV for S (6%; 6 molecules; 0.05 eV in the final-state part alone), 0.05 eV for C (1%; 10 molecules; 0.03 eV in the final-state part alone), 0.01 eV for Y (1%; 3 molecules; 0.03 eV in the final-state part alone) and 0.03 eV for O (2%; 8 molecules; 0.05 eV in the final-state part alone). In tests on a few insulators and semiconductors, a line moved by 0.03 eV on average and 0.16 at most with the holes twice as far apart, at the same coverage (21 holes, in PBEsol); by 0.03 eV on average and 0.10 at most with a thicker slab (9 holes, in PBEsol); by 0.01 eV on average and 0.08 at most with a finer k-mesh (15 holes, in PBEsol); by 0.03 eV on average and 0.13 at most with a cutoff of 600 eV and exact projectors (9 holes, in r²SCAN). Between our thin slabs of one compound, the distance of the substrate's own lines from each other varies by up to about 0.4 eV (0.7 in SrTiO₃). No shift of a surface species from a free molecule was checked against measurements, and such a one also has the error of the face's vacuum level. The lines are for this coverage, and include the field of the species in the other cells. In three PBEsol tests outside metals, a quarter of the coverage moved a line by 0.14 to 0.37 eV, or 14 to 27% of the species' change to the vacuum level. A line also depends on its structure: bonds 0.02 Å shorter moved one molecule's Hf 4f by 0.22 eV.", "substrate": {"about": "Its own lines are of a hole on one atom near the clean slab's middle, which is only 4 Å under its outermost atoms, moved by their initial-state shifts to the mean of that element's atoms there.", "binding_energy_eV": {"Y 3d5/2": {"r²SCAN": 159.92, "HSE06": 160.01, "PBEsol": 159.85}, "O 1s": {"r²SCAN": 532.89, "HSE06": 532.81, "PBEsol": 533.15}}, "standard_deviation_of_those_atoms'_levels_in_r²SCAN_eV": {"Y": 0.16, "O": 0.09}, "electronic_permittivity_in_the_slab's_middle_in_r²SCAN": 3.9, "change_of_the_vacuum_level_from_the_clean_face's_in_r²SCAN_eV": 0.09}, "lines": [{"line": "S 2p3/2", "atom": "S1", "which_is": "S in C2H5S, bonded to C, and to 3 Y of the surface", "atoms_like_it_with_itself": 1, "bond_lengths_ang": {"C": [1.83], "surface Y": [2.87, 2.95, 3.02]}, "height_over_the_clean_face's_outermost_heavy_atom_ang": 0.5, "binding_energy_eV": {"r²SCAN": 165.69, "HSE06": 165.71, "PBEsol": 165.81}, "shifts": [{"from": "free EtSH's S bonded to H and C", "eV": {"r²SCAN": -3.48, "HSE06": -3.48, "PBEsol": -3.4}, "initial-state_part_in_r²SCAN_eV": -1.51, "final-state_part_in_r²SCAN_eV": -1.97}], "in_r²SCAN": {"bader_charge_without_and_with_the_hole_e": [-0.79, -0.42], "species'_gain_of_bader_electrons_with_the_hole": 0.23, "correction_for_the_hole's_images_already_included_eV": 1.86}}, {"line": "C 1s", "atom": "C2", "which_is": "C in C2H5S, bonded to 2 H, C and S", "atoms_like_it_with_itself": 1, "bond_lengths_ang": {"H": [1.09, 1.09], "C": [1.52], "S": [1.83]}, "height_over_the_clean_face's_outermost_heavy_atom_ang": 2.3, "binding_energy_eV": {"r²SCAN": 289.67, "HSE06": 289.7, "PBEsol": 289.66}, "shifts": [{"from": "free EtSH's C bonded to 2 H, C and S", "eV": {"r²SCAN": -1.87, "HSE06": -1.85, "PBEsol": -1.92}, "initial-state_part_in_r²SCAN_eV": -0.57, "final-state_part_in_r²SCAN_eV": -1.3}], "in_r²SCAN": {"bader_charge_without_and_with_the_hole_e": [-0.03, -1.04], "species'_gain_of_bader_electrons_with_the_hole": 0.18, "correction_for_the_hole's_images_already_included_eV": 1.99}}, {"line": "C 1s", "atom": "C3", "which_is": "C in C2H5S, bonded to 3 H and C", "atoms_like_it_with_itself": 1, "bond_lengths_ang": {"H": [1.09, 1.09, 1.09], "C": [1.52]}, "height_over_the_clean_face's_outermost_heavy_atom_ang": 2.4, "binding_energy_eV": {"r²SCAN": 289.4, "HSE06": 289.42, "PBEsol": 289.37}, "shifts": [{"from": "free EtSH's C bonded to 3 H and C", "eV": {"r²SCAN": -1.5, "HSE06": -1.49, "PBEsol": -1.55}, "initial-state_part_in_r²SCAN_eV": -0.43, "final-state_part_in_r²SCAN_eV": -1.07}], "in_r²SCAN": {"bader_charge_without_and_with_the_hole_e": [0.06, -1.12], "species'_gain_of_bader_electrons_with_the_hole": 0.12, "correction_for_the_hole's_images_already_included_eV": 2.05}}, {"line": "Y 3d5/2", "atom": "Y4", "which_is": "surface Y bonded to 5 O, and to S of the species", "atoms_like_it_with_itself": 3, "bond_lengths_ang": {"O": [2.25, 2.25, 2.26, 2.27, 2.28], "species S": [3.02]}, "height_over_the_clean_face's_outermost_heavy_atom_ang": -1.5, "binding_energy_eV": {"r²SCAN": 160.16, "HSE06": 160.26, "PBEsol": 160.06}, "shifts": [{"from": "the substrate's own line", "eV": {"r²SCAN": 0.24, "HSE06": 0.25, "PBEsol": 0.2}, "initial-state_part_in_r²SCAN_eV": 0.31, "final-state_part_in_r²SCAN_eV": -0.07}], "in_r²SCAN": {"bader_charge_without_and_with_the_hole_e": [2.18, 2.47], "range_of_the_like_atoms'_initial-state_shifts_from_this_one_eV": [-0.03, 0.11], "correction_for_the_hole's_images_already_included_eV": 1.65}}], "agreement_of_the_functionals": {"shifts_whose_sign_they_agree_on": 4, "shifts_whose_sign_they_disagree_on": 0, "their_mean_span": "0.06 eV, or 4% of the shifts' mean size"}, "clean_face's_top_atoms'_binding_energies_in_r²SCAN_eV": ["Y bonded to 6 O, 1.6 Å deep: 160.32", "Y bonded to 5 O, 1.2 Å deep: 160.03"], "structure": {"about": "In Å, with z along the outward normal. The atoms with lines are numbered, and the rest of the species and the slab's nearest atoms follow.", "cell_ang": [[14.966, 0.0, 0.0], [-7.483, 12.961, 0.0], [0.0, 0.0, 24.0]], "atoms": ["S1 0.00 0.00 0.00", "C2 0.39 -0.37 1.75", "C3 1.65 -1.21 1.87", "Y4 1.83 1.21 -2.08", "H 1.88 -1.42 2.91", "H 1.55 -2.16 1.34", "H 2.51 -0.68 1.44", "H -0.46 -0.89 2.18", "H 0.51 0.58 2.27", "O 3.97 1.84 -2.38", "O 1.82 3.36 -1.40", "O 1.91 -1.02 -2.40", "O 2.02 1.09 -4.33", "O -0.29 1.80 -2.68", "Y -2.12 0.96 -1.69", "Y 0.03 -2.32 -1.83", "O 1.71 -3.64 -1.35", "O -1.69 -0.96 -2.60", "Y 0.02 1.96 -4.90", "Y -0.11 4.07 -2.01", "Y 3.98 2.12 -4.71", "Y 1.65 -1.13 -4.69", "Y 3.85 4.10 -1.82"]}, "run_times": ["the ground state of a slab in VASP, in PBEsol and then r²SCAN and then HSE06, with its answer to a field (144 atoms): 4,202 s on 16 vCPUs (Intel Xeon).", "a core hole of a slab in VASP, in PBEsol and then r²SCAN and then HSE06, 4 runs (144 atoms): 2,242 to 3,462 s each on 16 vCPUs (AMD EPYC)."]}